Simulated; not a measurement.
{"formula": "In8GaBi2", "space_group": "Immm", "property": "orbital make-up of the electronic states", "method": {"name": "r²SCAN, with Löwdin's projections of the states", "program": "our DFT code", "known_error": "In our tests on 61 crystals, our DFT code and VASP agreed within 0.05 eV on a centre and 1 point on a share nine times in ten, but another choice of orbitals often changes a share by 10 to 60% of itself, and typically moves a centre by 0.1 eV, or by 0.3 for an early metal's d and 0.7 for a metal's p."}, "notes": ["Our DFT code projects the states on free atoms' orbitals, made orthogonal by Löwdin's method, and our own script averages over energy, so counts and shares are approximate.", "A shell's centre is the mean energy of the middle 80% of its filled states, over all its element's atoms, and its marks are the means around their 10% and 90% points. Its count includes its share of the bonds, so a formally empty shell has one too.", "Energies are from the Fermi level, and states are counted down to −17 eV. A shell may have gaps between its marks, so its centre is a mean and needn't be a level. Weight in a distant band can pull a mark far out, and the centre too.", "Densities of states are of both spins, and are converged to about 5%, except beside narrow peaks and in dips. Those at the Fermi level are averaged over about 0.1 eV, so beside a steep edge they take in its tail.", "The rest of the states lies in shells that aren't named, such as most elements' outer s, or in no orbital, as between the atoms.", "These states are calculated without spin–orbit coupling, which would split Bi 6p and In 5p."], "structure": {"cell": {"a": 4.404, "b": 8.238, "c": 16.773}, "sites": [["In", "4g", 0, 0.3151, 0], ["In", "4i", 0, 0, 0.1193], ["In", "8l", 0, 0.2007, 0.3644], ["Ga", "2b", 0, 0.5, 0.5], ["Bi", "4j", 0.5, 0, 0.2584]], "relaxed_in": "r²SCAN", "starting_structure": "a calculated one from the Alexandria database"}, "values": {"filled_shells": {"In 5s": {"electrons_per_atom": 1.3, "centre_eV": -4.69, "lower_mark_eV": -8.1, "upper_mark_eV": -1.1}, "In 5p": {"electrons_per_atom": 1.7, "centre_eV": -3.49, "lower_mark_eV": null, "upper_mark_eV": -0.6}, "Ga 4s": {"electrons_per_atom": 1.4, "centre_eV": -5.16, "lower_mark_eV": -8.9, "upper_mark_eV": -1.3}, "Ga 4p": {"electrons_per_atom": 1.7, "centre_eV": -3.71, "lower_mark_eV": null, "upper_mark_eV": -0.5}, "Bi 6s": {"electrons_per_atom": 1.7, "centre_eV": -10.68, "lower_mark_eV": -11.8, "upper_mark_eV": -4.7}, "Bi 6p": {"electrons_per_atom": 3.1, "centre_eV": -2.67, "lower_mark_eV": -6.2, "upper_mark_eV": -0.6}}, "states_at_the_fermi_level_per_eV_per_atom": 0.42, "mean_states_per_eV_per_atom_in_ranges_from_the_fermi_level": {"−1.5 to 0 eV": 0.47, "−0.3 to 0 eV": 0.42, "0 to 0.3 eV": 0.41, "0 to 1.5 eV": 0.46}, "shares_at_the_fermi_level_percent": {"In 5p": 48, "In 5s": 20, "Bi 6p": 18, "Ga 4p": 9, "Bi 6s": 2, "Ga 4s": 2, "the rest": 2}, "states_at_the_fermi_level_per_eV_per_atom_of_its_element": {"In 5s": 0.12, "In 5p": 0.28, "Ga 4s": 0.083, "Ga 4p": 0.4, "Bi 6s": 0.046, "Bi 6p": 0.41}}, "ground_state": {"method": "r²SCAN", "program": "our DFT code", "energy_above_hull_meV_per_atom": 74, "magnetic_order": "none"}, "notes_on_the_results": {"notes": ["Part of In 5p lies far down, among the s bands, which pull its lower mark down to −9.1 eV, so that isn't given as a value.", "Part of Ga 4p lies far down, among the s bands, which pull its lower mark down to −7.8 eV, so that isn't given as a value.", "Within 1.5 eV of the Fermi level the density of states, per eV and atom and averaged over about 0.1 eV, is highest (0.54) at −1.40 eV. Within 1.5 eV of the Fermi level it is lowest (0.40) at +0.40 eV."]}, "run_times": {"this_property": ["Our DFT code, r²SCAN single point with density of states (11 atoms, 8×8×8 k-mesh, 16×16×16 k-mesh for the density of states): 99 s on 16 vCPUs (AMD EPYC)."]}}